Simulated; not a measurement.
{"formula": "Rb2PtI6", "space_group": "Fm-3m", "property": "lattice thermal conductivity", "of": {"temperature_K": 300}, "method": {"name": "harmonic phonons by finite displacements in r²SCAN+rVV10", "program": "Our DFT code for the forces and phonopy 4.13 for the interpolation, with our own scripts for the force constants and sums", "known_error": "In our tests of r²SCAN, 11 of 136 crystals with a measured structure had an imaginary mode, and in 7 crystals whose lowest mode was at 20i to 73i cm⁻¹, VASP's lay within 9 cm⁻¹ of it."}, "notes": ["The values leave out spin–orbit coupling."], "caution": "Some of these results are doubtful; see the notes after them.", "structure": {"cell": {"a": 11.178}, "sites": [["Rb", "8c", 0.25, 0.25, 0.25], ["Pt", "4a", 0, 0, 0], ["I", "24e", 0.2403, 0, 0]], "relaxed_in": "r²SCAN+rVV10", "starting_structure": "a measured one from the Crystallography Open Database"}, "values": {"conductivity_W_per_m_K": null}, "ground_state": {"method": "r²SCAN+rVV10", "program": "our DFT code", "energy_above_hull_meV_per_atom": 0, "magnetic_order": "none"}, "notes_on_the_results": {"notes": ["No conductivity was calculated, since the Boltzmann equation needs every phonon to be real.", "There are imaginary modes at 2 of the 3 wavevectors that were calculated. The lowest calculated mode is 16i cm⁻¹ at Γ. It has 100% of its kinetic energy on I. I moves furthest. So the crystal would probably distort at 0 K, unless zero-point motion prevents it. Heat can make such a structure stable, which harmonic phonons can't show.", "The remaining notes are on the crystal's structure and ground state.", "An estimate puts this formula's other structure higher. It rests on a stored DFT result in our DFT code's r²SCAN, shifted by a fit to the scale of our DFT code's r²SCAN+rVV10. Only the shift depends on a structure that a learned potential relaxed.", "In r²SCAN+rVV10, a gap as narrow as this crystal's is often half the real one, or less."]}, "run_times": {"this_property": ["Our DFT code, r²SCAN+rVV10 single point (9 atoms, 6×6×6 k-mesh): 14 s on 4 vCPUs (AMD EPYC).", "Our DFT code, r²SCAN+rVV10 single point, 11 runs: from 23 s (9 atoms, 6×6×6 k-mesh) to 62 s (18 atoms, 108 k-points) on 16 vCPUs (AMD EPYC), summing to 8.0 min.", "Our DFT code, r²SCAN DFPT permittivity and Born charges with their ground state (9 atoms, 5×5×5 k-mesh, 7×7×7 k-mesh for the density and further k-points of its own for the field's response): 81 s on 16 vCPUs (AMD EPYC).", "phonopy, phonon spectrum and thermal properties from given force constants (9 atoms): 3 s on 4 vCPUs (AMD EPYC).", "phonopy, phonon density of states from given force constants (9 atoms): 2 s on 4 vCPUs (AMD EPYC).", "Together these used 2.5 vCPU-hours."]}}